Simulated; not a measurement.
{"formula": "Pd2GaBi", "space_group": "Pmmn", "property": "electric field gradients and quadrupole couplings", "method": {"name": "r²SCAN", "program": "our DFT code", "known_error": "In our tests on 74 crystals, 83 quadrupole couplings of various elements lay typically 10% from the measured ones, and within 25% four times in five, though small ones can be far off."}, "notes": ["The gradients are for atoms at rest. Vzz is the tensor's principal value of largest size. A coupling is the size of eQVzz/h, for the isotope's tabulated quadrupole moment Q (Stone, IAEA, INDC(NDS)-0833, 2021, and for Bi arXiv:2503.19488). The gradients are calculated with harder PAW data than usual, which can change the gradients at elements other than Bi by about a tenth.", "Spin–orbit coupling is left out, which can move the gradients at and beside Bi. In our tests it moved some heavy elements' by next to nothing, and Bi's in Bi₂Se₃ by over half.", "The gradient at Pd is what is left of large parts that cancel. In our repeats of gradients over 0.3 × 10²¹ V/m² that passed our other checks, our DFT code's and VASP's sizes differed by over a quarter at 3 of 36 sites of Pd and 12 of 55 of Pt."], "caution": "Some of these results are doubtful; see the notes after them.", "structure": {"origin_choice": 2, "cell": {"a": 4.095, "b": 5.777, "c": 6.518}, "sites": [["Pd", "4e", 0.25, 0.5046, 0.1961], ["Ga", "2a", 0.25, 0.25, 0.8831], ["Bi", "2b", 0.25, 0.75, 0.5917]], "relaxed_in": "r²SCAN", "starting_structure": "a calculated one from the Alexandria database"}, "values": {"sites": {"Pd": {"Vzz_1e21_V_per_m2": -5.23, "asymmetry": 0.2, "isotope": "105Pd", "quadrupole_coupling_size_MHz": 83.5, "highest_NQR_line_MHz": 24.9}, "Ga": {"Vzz_1e21_V_per_m2": 5.6, "asymmetry": 0.85, "isotope": "69Ga", "quadrupole_coupling_size_MHz": 23.1, "highest_NQR_line_MHz": 12.9}, "Bi": {"Vzz_1e21_V_per_m2": -9.98, "asymmetry": 0.02, "Vzz_axis": "along a", "isotope": "209Bi", "quadrupole_coupling_size_MHz": 102, "highest_NQR_line_MHz": 17.0}}}, "ground_state": {"method": "r²SCAN", "program": "our DFT code", "energy_above_hull_meV_per_atom": 69, "magnetic_order": "none"}, "notes_on_the_results": {"notes": ["By Löwdin's projections, Bi's p orbital along the axis of Vzz holds 1.05 electrons, and the two across it 0.99 each on average. These counts move charge from anions to cations, so they compare only between sites with like neighbours, and to about 0.03 electron. In our tests an imbalance of under 0.2 electron followed the gradient poorly.", "At Pd and Ga, a coarser mesh of k-points may change the gradient by up to a quarter, or by 0.04 × 10²¹ V/m² where it is small.", "Where the asymmetry is near 1, Vzz's sign and axis say little."]}, "run_times": {"this_property": ["Our DFT code, r²SCAN single point with electric field gradients, 2 runs (8 atoms, 800 eV cutoff): 28 s (1,232 k-points) and 85 s (2,520 k-points) on 16 vCPUs.", "Our DFT code, r²SCAN single point (8 atoms, 560 k-points): 29 s on 4 vCPUs (AMD EPYC).", "Together these used 32 vCPU-minutes."]}}